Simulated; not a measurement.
{"material": "amorphous Hf₀.₈Al₀.₂O₁.₉ on GaAs", "family": "amorphous insulators on silicon, germanium and other cubic channels", "design": {"channel": "GaAs", "host": "Hf", "guest": "Al", "share": 0.2, "nitrogen": 0}, "what": "one periodic stack of amorphous Hf₀.₈Al₀.₂O₁.₉ and GaAs(001), with two interfaces", "formula": "Al8Ga48Hf32As40O88", "method": "A stack is periodic, with two abrupt interfaces on GaAs(001), and has no native oxide, interlayer, hydrogen or fixed charge. Both of the channel's faces end in Ga. The insulator has just enough extra anions to take the electrons of the faces' cut bonds. The insulator was melted and quenched between the faces by the learned potential PET-MAD, with every mass set to 25 u, under restraints that keep the channel whole, its back bonds free of anions, the anions apart and the film unpolarised. Then r²SCAN relaxed it for up to about eight steps at one k-point, with the channel's inner planes held, and lined up the two sides by the potentials at their atoms. The insulator's edges are medians over 6 cells of the glass alone, which PET-MAD quenched and r²SCAN relaxed. They are from PBE0 with 1/ε∞ of exact exchange, in one snapshot of PET-MAD's zero-point and 300 K vibrations. The channel's edges are HSE06's at r²SCAN's lattice, with the valence edge raised as spin–orbit coupling raises r²SCAN's. The code is our DFT code, but for the channel's lattice and spin–orbit shift and the glass's ε∞, which are VASP's.", "check_against_measurements": {"summary": "This method failed its check, against internal photoemission from one group on 12 channels and photoemission from seven groups on silicon. Between channels, a change in the insulator's conduction edge over the channel's valence edge was 0.68 eV off (root mean square), where 0.5 was allowed and predicting no change gives 0.70. A change of insulator was 0.69 eV off for electrons, against 0.64, and 0.87 for holes, against 0.92. Without silica, both were about twice as far off as predicting no change. Against internal photoemission, the conduction edges of insulators other than silica lay 0.5 eV too low on silicon, on average, and 0.5 eV too high on germanium. Barriers for holes were 0.7 eV too high on average, and Al₂O₃'s and HfO₂'s on silicon 0.9 to 2.3 eV too high. Nine of the alloy channels weren't compared, SiGe among them. The channel's gap, which the barrier for electrons subtracts, is unchecked, as are the density, the permittivity and the bonds.", "properties": {}}, "caveats": ["The potential feels no long-range field, and it sets where the ions near the interface end up, and so the interface's dipole. Melting eight pairs again in r²SCAN moved their mean barriers by up to 0.7 eV, and the standard errors leave that out.", "A stack has a gap if r²SCAN gives it over 0.3 eV at its one k-point. The others are averaged in, and the mean is unsound if they are the majority.", "By our own rule, a cell is partly crystallised if its cations' strongest Bragg peak is over half a perfect crystal's. Glassy ones have 0.15 to 0.4 of it, and some lie between.", "The hybrid's gaps of these glasses can miss those of real films by about 2 eV either way. Silica's is 9.9 eV against a measured 8.9 (Afanas'ev and Stesmans, 2000)."], "this_stack": {"electron_barrier_ev": 2.285, "hole_barrier_ev": 2.873, "r2scan_gap_at_one_k_point_ev": 1.778}, "mean_of_all_stacks": {"electron_barrier_ev": 2.229, "hole_barrier_ev": 2.929, "percent_with_a_gap": 100.0}, "partly_crystallised": false, "strongest_bragg_peak_of_the_cations": 0.208, "mean_atom_of_the_channel_faces": {"bonds_to_insulator_anions": 2.0, "bonds_to_insulator_cations": 0.0, "bonds_along_the_face": 0.0, "share_with_under_four_bonds": 0.0}, "largest_force_left_ev_angstrom": 0.098, "quench_ps": 13.8, "structure_from_learned_potential": {"lattice_angstrom": [[11.336, 0.0, 0.0], [0.0, 11.336, 0.0], [0.0, 0.0, 29.334]], "sites_fractional": [["Ga", 0.9649, 0.99, 0.4893], ["Ga", 0.2812, 0.2723, 0.4817], ["Ga", 0.9591, 0.4564, 0.495], ["Ga", 0.268, 0.7678, 0.4791], ["Ga", 0.5358, 0.037, 0.4832], ["Ga", 0.7575, 0.2403, 0.4742], ["Ga", 0.4865, 0.4972, 0.4761], ["Ga", 0.7696, 0.7604, 0.4842], ["As", 0.1195, 0.3753, 0.4414], ["As", 0.387, 0.1323, 0.4337], ["As", 0.1139, 0.8786, 0.4395], ["As", 0.3754, 0.6333, 0.4293], ["As", 0.6287, 0.3786, 0.4348], ["As", 0.8805, 0.1165, 0.4294], ["As", 0.6275, 0.8758, 0.4386], ["As", 0.8768, 0.6129, 0.4402], ["Ga", 0.006, 0.2519, 0.387], ["Ga", 0.2474, 0.9996, 0.3894], ["Ga", 0.0001, 0.7484, 0.3891], ["Ga", 0.244, 0.4998, 0.3877], ["Ga", 0.504, 0.2544, 0.3848], ["Ga", 0.7479, 0.9957, 0.3856], ["Ga", 0.505, 0.7562, 0.3855], ["Ga", 0.7519, 0.5039, 0.3865], ["As", 0.125, 0.125, 0.3382], ["As", 0.375, 0.375, 0.3382], ["As", 0.125, 0.625, 0.3382], ["As", 0.375, 0.875, 0.3382], ["As", 0.625, 0.125, 0.3382], ["As", 0.875, 0.375, 0.3382], ["As", 0.625, 0.625, 0.3382], ["As", 0.875, 0.875, 0.3382], ["Ga", 0.0, 0.0, 0.2898], ["Ga", 0.25, 0.25, 0.2898], ["Ga", 0.0, 0.5, 0.2898], ["Ga", 0.25, 0.75, 0.2898], ["Ga", 0.5, 0.0, 0.2898], ["Ga", 0.75, 0.25, 0.2898], ["Ga", 0.5, 0.5, 0.2898], ["Ga", 0.75, 0.75, 0.2898], ["As", 0.125, 0.375, 0.2415], ["As", 0.375, 0.125, 0.2415], ["As", 0.125, 0.875, 0.2415], ["As", 0.375, 0.625, 0.2415], ["As", 0.625, 0.375, 0.2415], ["As", 0.875, 0.125, 0.2415], ["As", 0.625, 0.875, 0.2415], ["As", 0.875, 0.625, 0.2415], ["Ga", 0.0, 0.25, 0.1932], ["Ga", 0.25, 0.0, 0.1932], ["Ga", 0.0, 0.75, 0.1932], ["Ga", 0.25, 0.5, 0.1932], ["Ga", 0.5, 0.25, 0.1932], ["Ga", 0.75, 0.0, 0.1932], ["Ga", 0.5, 0.75, 0.1932], ["Ga", 0.75, 0.5, 0.1932], ["As", 0.125, 0.125, 0.1449], ["As", 0.375, 0.375, 0.1449], ["As", 0.125, 0.625, 0.1449], ["As", 0.375, 0.875, 0.1449], ["As", 0.625, 0.125, 0.1449], ["As", 0.875, 0.375, 0.1449], ["As", 0.625, 0.625, 0.1449], ["As", 0.875, 0.875, 0.1449], ["Ga", 0.9986, 0.0068, 0.0962], ["Ga", 0.2518, 0.2458, 0.0984], ["Ga", 0.002, 0.5037, 0.0962], ["Ga", 0.254, 0.7473, 0.0938], ["Ga", 0.5084, 0.9936, 0.0954], ["Ga", 0.7489, 0.2481, 0.0991], ["Ga", 0.4968, 0.5057, 0.0962], ["Ga", 0.7476, 0.7552, 0.0953], ["As", 0.1223, 0.3643, 0.0512], ["As", 0.3933, 0.1356, 0.0514], ["As", 0.1411, 0.8998, 0.0476], ["As", 0.3678, 0.6105, 0.044], ["As", 0.636, 0.3817, 0.0522], ["As", 0.8654, 0.1283, 0.0483], ["As", 0.6266, 0.871, 0.0404], ["As", 0.8876, 0.6453, 0.0477], ["Ga", 0.9633, 0.2836, 0.0045], ["Ga", 0.2899, 0.0122, 0.9993], ["Ga", 0.001, 0.8029, 0.0015], ["Ga", 0.2566, 0.4475, 0.996], ["Ga", 0.5077, 0.2731, 0.0032], ["Ga", 0.7745, 0.9862, 0.9947], ["Ga", 0.4737, 0.7513, 0.9965], ["Ga", 0.7578, 0.5084, 0.0064], ["O", 0.3869, 0.3618, 0.9782], ["Hf", 0.082, 0.2675, 0.8936], ["O", 0.745, 0.9268, 0.6905], ["Hf", 0.3116, 0.4801, 0.6643], ["Hf", 0.6357, 0.6566, 0.9086], ["Al", 0.0415, 0.4602, 0.684], ["Al", 0.7879, 0.8789, 0.8028], ["O", 0.7759, 0.2841, 0.9009], ["O", 0.8449, 0.4753, 0.8048], ["O", 0.4619, 0.5089, 0.6115], ["Hf", 0.5605, 0.3569, 0.6232], ["O", 0.8783, 0.3088, 0.5113], ["O", 0.7748, 0.7134, 0.6301], ["O", 0.5263, 0.9913, 0.8892], ["O", 0.1861, 0.8037, 0.6553], ["Hf", 0.2588, 0.1615, 0.7932], ["Al", 0.216, 0.2447, 0.5864], ["Hf", 0.6758, 0.1601, 0.7879], ["O", 0.9943, 0.3767, 0.7309], ["O", 0.8833, 0.8824, 0.8506], ["O", 0.9746, 0.2175, 0.948], ["O", 0.268, 0.1699, 0.7206], ["O", 0.4052, 0.3136, 0.6589], ["Hf", 0.9061, 0.9908, 0.6966], ["O", 0.9609, 0.503, 0.5534], ["O", 0.249, 0.6023, 0.6133], ["O", 0.8767, 0.8653, 0.5129], ["O", 0.4848, 0.7393, 0.9306], ["O", 0.5549, 0.1576, 0.6356], ["O", 0.3616, 0.6619, 0.6905], ["Hf", 0.6074, 0.6341, 0.5851], ["O", 0.4044, 0.7932, 0.7739], ["O", 0.3127, 0.0626, 0.9383], ["Al", 0.9227, 0.2236, 0.5599], ["Hf", 0.1603, 0.7507, 0.5879], ["O", 0.4759, 0.4795, 0.7079], ["O", 0.2694, 0.3861, 0.5887], ["O", 0.675, 0.576, 0.7301], ["O", 0.5774, 0.2949, 0.564], ["O", 0.9686, 0.3026, 0.8369], ["O", 0.1682, 0.5524, 0.9652], ["Hf", 0.0938, 0.2167, 0.7043], ["Hf", 0.8393, 0.4312, 0.874], ["O", 0.2563, 0.107, 0.6136], ["Hf", 0.4924, 0.3806, 0.8212], ["O", 0.0819, 0.0501, 0.6775], ["O", 0.4215, 0.3756, 0.8817], ["O", 0.3579, 0.4121, 0.502], ["Hf", 0.8756, 0.7965, 0.9085], ["Hf", 0.3873, 0.8091, 0.6531], ["Al", 0.8278, 0.2851, 0.654], ["O", 0.9636, 0.0778, 0.5429], ["O", 0.7552, 0.0711, 0.9403], ["O", 0.2846, 0.8437, 0.8675], ["O", 0.3363, 0.8507, 0.591], ["O", 0.1605, 0.3526, 0.6684], ["O", 0.1394, 0.9248, 0.5646], ["O", 0.3354, 0.9071, 0.4975], ["O", 0.9235, 0.4045, 0.643], ["Hf", 0.6263, 0.1297, 0.8959], ["Hf", 0.5064, 0.9362, 0.7522], ["O", 0.3639, 0.0137, 0.7884], ["O", 0.2335, 0.2108, 0.8623], ["Hf", 0.3497, 0.2533, 0.9198], ["O", 0.9936, 0.1055, 0.8801], ["O", 0.9727, 0.6004, 0.6716], ["O", 0.6604, 0.5579, 0.9623], ["Hf", 0.0968, 0.7181, 0.7036], ["O", 0.1698, 0.5493, 0.7026], ["Hf", 0.4826, 0.647, 0.7397], ["Hf", 0.7612, 0.7574, 0.7003], ["Hf", 0.3929, 0.9022, 0.9135], ["Hf", 0.248, 0.8726, 0.8032], ["O", 0.6546, 0.9663, 0.7887], ["O", 0.927, 0.9529, 0.625], ["O", 0.5786, 0.786, 0.7191], ["O", 0.3619, 0.3055, 0.7906], ["O", 0.4194, 0.9598, 0.6878], ["O", 0.7253, 0.7156, 0.5432], ["Hf", 0.9645, 0.0945, 0.8128], ["Hf", 0.6378, 0.1223, 0.5758], ["O", 0.1961, 0.3127, 0.9421], ["O", 0.8963, 0.4315, 0.9832], ["O", 0.7195, 0.7939, 0.9334], ["O", 0.669, 0.1283, 0.5043], ["O", 0.1352, 0.01, 0.8092], ["O", 0.0582, 0.2252, 0.593], ["Hf", 0.4238, 0.1461, 0.684], ["O", 0.501, 0.5851, 0.5307], ["O", 0.2507, 0.1782, 0.532], ["O", 0.8007, 0.2172, 0.5988], ["O", 0.6832, 0.7314, 0.8453], ["O", 0.689, 0.3444, 0.676], ["O", 0.4881, 0.0449, 0.5453], ["O", 0.9872, 0.7221, 0.5888], ["O", 0.9007, 0.9035, 0.9696], ["Hf", 0.0703, 0.0436, 0.6069], ["O", 0.3652, 0.8722, 0.9821], ["O", 0.0826, 0.1965, 0.7726], ["O", 0.6722, 0.5025, 0.8634], ["O", 0.0139, 0.4389, 0.899], ["O", 0.7717, 0.1035, 0.8479], ["O", 0.8607, 0.609, 0.9021], ["O", 0.7896, 0.7455, 0.7698], ["Al", 0.9218, 0.3481, 0.7815], ["O", 0.1505, 0.77, 0.7638], ["Hf", 0.8864, 0.5622, 0.6099], ["Hf", 0.7066, 0.5983, 0.8026], ["Al", 0.8649, 0.1528, 0.9105], ["O", 0.5309, 0.7459, 0.6253], ["O", 0.8381, 0.2167, 0.7742], ["Hf", 0.0051, 0.5535, 0.9495], ["O", 0.5675, 0.2154, 0.8388], ["O", 0.5221, 0.5576, 0.7985], ["O", 0.9053, 0.1776, 0.6854], ["O", 0.707, 0.499, 0.6051], ["O", 0.709, 0.9631, 0.5824], ["O", 0.8864, 0.9825, 0.7679], ["O", 0.0222, 0.7329, 0.9439], ["Al", 0.622, 0.427, 0.721], ["Hf", 0.8315, 0.8454, 0.5825], ["O", 0.5389, 0.1199, 0.7364], ["Hf", 0.3182, 0.9984, 0.5536], ["Hf", 0.3366, 0.5268, 0.5584], ["O", 0.6278, 0.3415, 0.7708], ["O", 0.5254, 0.2052, 0.9448], ["O", 0.2364, 0.6701, 0.5302], ["O", 0.9416, 0.8126, 0.7022]]}, "structure_after_r2scan": {"lattice_angstrom": [[11.336, 0.0, 0.0], [0.0, 11.336, 0.0], [0.0, 0.0, 29.334]], "sites_fractional": [["Ga", 0.9569, 0.981, 0.4885], ["Ga", 0.2741, 0.2642, 0.4874], ["Ga", 0.9548, 0.4468, 0.4947], ["Ga", 0.2599, 0.7646, 0.4782], ["Ga", 0.529, 0.0286, 0.4823], ["Ga", 0.749, 0.2334, 0.4746], ["Ga", 0.4794, 0.4909, 0.4755], ["Ga", 0.7633, 0.75, 0.4828], ["As", 0.1164, 0.367, 0.4428], ["As", 0.3805, 0.1296, 0.4354], ["As", 0.108, 0.8754, 0.4386], ["As", 0.3705, 0.6298, 0.4293], ["As", 0.6246, 0.375, 0.4352], ["As", 0.875, 0.1126, 0.4291], ["As", 0.6237, 0.8699, 0.438], ["As", 0.8758, 0.6064, 0.4397], ["Ga", 0.0023, 0.2481, 0.3873], ["Ga", 0.2451, 0.9977, 0.3898], ["Ga", 0.9963, 0.7444, 0.3885], ["Ga", 0.2396, 0.4948, 0.3883], ["Ga", 0.4995, 0.2507, 0.3855], ["Ga", 0.7438, 0.9918, 0.3853], ["Ga", 0.5015, 0.7521, 0.3853], ["Ga", 0.7492, 0.5005, 0.3865], ["As", 0.125, 0.125, 0.3382], ["As", 0.375, 0.375, 0.3382], ["As", 0.125, 0.625, 0.3382], ["As", 0.375, 0.875, 0.3382], ["As", 0.625, 0.125, 0.3382], ["As", 0.875, 0.375, 0.3382], ["As", 0.625, 0.625, 0.3382], ["As", 0.875, 0.875, 0.3382], ["Ga", 0.0, 0.0, 0.2898], ["Ga", 0.25, 0.25, 0.2898], ["Ga", 0.0, 0.5, 0.2898], ["Ga", 0.25, 0.75, 0.2898], ["Ga", 0.5, 0.0, 0.2898], ["Ga", 0.75, 0.25, 0.2898], ["Ga", 0.5, 0.5, 0.2898], ["Ga", 0.75, 0.75, 0.2898], ["As", 0.125, 0.375, 0.2415], ["As", 0.375, 0.125, 0.2415], ["As", 0.125, 0.875, 0.2415], ["As", 0.375, 0.625, 0.2415], ["As", 0.625, 0.375, 0.2415], ["As", 0.875, 0.125, 0.2415], ["As", 0.625, 0.875, 0.2415], ["As", 0.875, 0.625, 0.2415], ["Ga", 0.0, 0.25, 0.1932], ["Ga", 0.25, 0.0, 0.1932], ["Ga", 0.0, 0.75, 0.1932], ["Ga", 0.25, 0.5, 0.1932], ["Ga", 0.5, 0.25, 0.1932], ["Ga", 0.75, 0.0, 0.1932], ["Ga", 0.5, 0.75, 0.1932], ["Ga", 0.75, 0.5, 0.1932], ["As", 0.125, 0.125, 0.1449], ["As", 0.375, 0.375, 0.1449], ["As", 0.125, 0.625, 0.1449], ["As", 0.375, 0.875, 0.1449], ["As", 0.625, 0.125, 0.1449], ["As", 0.875, 0.375, 0.1449], ["As", 0.625, 0.625, 0.1449], ["As", 0.875, 0.875, 0.1449], ["Ga", 0.9988, 0.0064, 0.0963], ["Ga", 0.2509, 0.2457, 0.0976], ["Ga", 0.0036, 0.501, 0.0956], ["Ga", 0.2535, 0.7465, 0.0943], ["Ga", 0.5076, 0.9941, 0.0948], ["Ga", 0.7498, 0.2474, 0.0976], ["Ga", 0.5018, 0.4998, 0.0962], ["Ga", 0.747, 0.7562, 0.0951], ["As", 0.1223, 0.3624, 0.0497], ["As", 0.3889, 0.1322, 0.0501], ["As", 0.1396, 0.8965, 0.0485], ["As", 0.3739, 0.6109, 0.0457], ["As", 0.6339, 0.3768, 0.0485], ["As", 0.871, 0.1295, 0.0474], ["As", 0.6277, 0.8731, 0.0395], ["As", 0.8874, 0.6452, 0.0486], ["Ga", 0.9675, 0.2809, 0.9991], ["Ga", 0.2867, 0.0018, 0.9989], ["Ga", 0.9965, 0.8037, 0.0025], ["Ga", 0.2648, 0.4579, 0.0001], ["Ga", 0.4979, 0.2693, 0.0001], ["Ga", 0.7747, 0.9934, 0.9936], ["Ga", 0.48, 0.7479, 0.9966], ["Ga", 0.7609, 0.5087, 0.0059], ["O", 0.3762, 0.3572, 0.9759], ["Hf", 0.0691, 0.2626, 0.8891], ["O", 0.728, 0.9018, 0.6842], ["Hf", 0.3056, 0.4662, 0.6601], ["Hf", 0.6418, 0.6623, 0.9061], ["Al", 0.0264, 0.4341, 0.6805], ["Al", 0.7635, 0.8494, 0.8036], ["O", 0.7856, 0.2995, 0.8927], ["O", 0.8278, 0.4616, 0.7973], ["O", 0.4552, 0.4904, 0.6089], ["Hf", 0.5472, 0.3361, 0.6216], ["O", 0.8699, 0.3019, 0.5113], ["O", 0.7608, 0.6941, 0.6267], ["O", 0.5066, 0.9605, 0.8878], ["O", 0.1675, 0.7869, 0.6544], ["Hf", 0.2462, 0.1334, 0.7926], ["Al", 0.2038, 0.2483, 0.5995], ["Hf", 0.6666, 0.1397, 0.7898], ["O", 0.9899, 0.3498, 0.7291], ["O", 0.8836, 0.88, 0.8448], ["O", 0.9602, 0.209, 0.9437], ["O", 0.2546, 0.145, 0.7203], ["O", 0.3841, 0.2914, 0.6521], ["Hf", 0.8847, 0.9728, 0.6925], ["O", 0.9547, 0.491, 0.5534], ["O", 0.2666, 0.6175, 0.6118], ["O", 0.8707, 0.8538, 0.5119], ["O", 0.4852, 0.7303, 0.9311], ["O", 0.5423, 0.1386, 0.6337], ["O", 0.3481, 0.6381, 0.6916], ["Hf", 0.6011, 0.6182, 0.5843], ["O", 0.396, 0.7666, 0.7728], ["O", 0.2999, 0.0423, 0.9368], ["Al", 0.9142, 0.2146, 0.559], ["Hf", 0.1488, 0.7466, 0.5856], ["O", 0.4635, 0.4519, 0.7055], ["O", 0.2462, 0.3972, 0.5907], ["O", 0.6608, 0.5529, 0.7273], ["O", 0.5702, 0.2783, 0.5625], ["O", 0.9848, 0.3371, 0.8328], ["O", 0.1708, 0.5504, 0.9661], ["Hf", 0.0819, 0.1908, 0.7051], ["Hf", 0.8528, 0.4416, 0.8682], ["O", 0.2462, 0.0966, 0.6186], ["Hf", 0.4724, 0.3536, 0.8178], ["O", 0.0634, 0.0304, 0.6764], ["O", 0.4016, 0.3589, 0.8778], ["O", 0.3528, 0.4055, 0.5027], ["Hf", 0.8853, 0.8014, 0.907], ["Hf", 0.3688, 0.7819, 0.6499], ["Al", 0.8143, 0.2651, 0.6523], ["O", 0.955, 0.0706, 0.5409], ["O", 0.7394, 0.0802, 0.9412], ["O", 0.2731, 0.8099, 0.8665], ["O", 0.3237, 0.8508, 0.5911], ["O", 0.1479, 0.3179, 0.6632], ["O", 0.1284, 0.9175, 0.5625], ["O", 0.3241, 0.9042, 0.4978], ["O", 0.9117, 0.3827, 0.6403], ["Hf", 0.5998, 0.0999, 0.8956], ["Hf", 0.4937, 0.9173, 0.7493], ["O", 0.3497, 0.9845, 0.7876], ["O", 0.2202, 0.1893, 0.8605], ["Hf", 0.3319, 0.2392, 0.9182], ["O", 0.9691, 0.1129, 0.8715], ["O", 0.9459, 0.5762, 0.6746], ["O", 0.6718, 0.5718, 0.9616], ["Hf", 0.0777, 0.6969, 0.7006], ["O", 0.1532, 0.5269, 0.6913], ["Hf", 0.4731, 0.6238, 0.7381], ["Hf", 0.7504, 0.7345, 0.6975], ["Hf", 0.3736, 0.8779, 0.9138], ["Hf", 0.243, 0.8368, 0.8015], ["O", 0.6404, 0.95, 0.7875], ["O", 0.9146, 0.941, 0.6209], ["O", 0.5716, 0.7636, 0.7203], ["O", 0.3424, 0.2815, 0.7875], ["O", 0.4031, 0.9329, 0.6856], ["O", 0.7174, 0.6988, 0.5406], ["Hf", 0.9623, 0.0401, 0.81], ["Hf", 0.6303, 0.1047, 0.5748], ["O", 0.1812, 0.2934, 0.9401], ["O", 0.9024, 0.4341, 0.9848], ["O", 0.7249, 0.8046, 0.9266], ["O", 0.6645, 0.1158, 0.5033], ["O", 0.1263, 0.9719, 0.8094], ["O", 0.0462, 0.2135, 0.5931], ["Hf", 0.403, 0.1194, 0.6791], ["O", 0.4928, 0.5806, 0.5296], ["O", 0.2476, 0.1803, 0.5404], ["O", 0.7909, 0.1984, 0.5971], ["O", 0.6793, 0.7357, 0.8388], ["O", 0.6767, 0.3239, 0.674], ["O", 0.4799, 0.0346, 0.5439], ["O", 0.9784, 0.7065, 0.5902], ["O", 0.8989, 0.9061, 0.9696], ["Hf", 0.0584, 0.034, 0.6054], ["O", 0.3614, 0.8597, 0.9839], ["O", 0.0702, 0.1619, 0.7735], ["O", 0.6817, 0.5161, 0.8634], ["O", 0.0149, 0.4382, 0.9025], ["O", 0.7421, 0.0878, 0.8531], ["O", 0.8734, 0.6212, 0.8988], ["O", 0.7848, 0.7243, 0.7661], ["Al", 0.9139, 0.33, 0.7803], ["O", 0.14, 0.7407, 0.7606], ["Hf", 0.8736, 0.5443, 0.6092], ["Hf", 0.696, 0.585, 0.7989], ["Al", 0.8422, 0.1572, 0.9042], ["O", 0.5179, 0.7241, 0.6251], ["O", 0.8327, 0.1964, 0.7824], ["Hf", 0.0089, 0.5561, 0.9501], ["O", 0.5452, 0.1911, 0.8386], ["O", 0.5129, 0.5314, 0.7968], ["O", 0.8846, 0.1582, 0.6859], ["O", 0.6994, 0.4808, 0.6032], ["O", 0.6963, 0.9433, 0.5799], ["O", 0.862, 0.9616, 0.7626], ["O", 0.027, 0.7376, 0.9455], ["Al", 0.6097, 0.4021, 0.7199], ["Hf", 0.8211, 0.8285, 0.5806], ["O", 0.5181, 0.0965, 0.7329], ["Hf", 0.3089, 0.9978, 0.5534], ["Hf", 0.3288, 0.526, 0.5565], ["O", 0.6143, 0.3142, 0.7694], ["O", 0.5073, 0.1906, 0.9434], ["O", 0.2231, 0.664, 0.5282], ["O", 0.9284, 0.796, 0.6981]]}, "definitions": "The barrier for holes is the channel's valence edge less the insulator's, and that for electrons is the insulator's conduction edge less the channel's. By our own rule, the glass's valence edge passes over one filled level for every 20 anions, which in oxides usually puts it 0.2 to 0.7 eV under the highest, and with nitrogen can put it further. Its conduction edge passes over up to as many empty levels that are spread over fewer than ten atoms.", "run_times": ["r²SCAN and HSE06 on the channel's crystal in our DFT code (8 atoms): 46 s on 16 vCPUs (Intel Xeon).", "melt, quench and vibrations of the glass with PET-MAD, 6 runs (116 atoms): 1,861 to 2,797 s each on 4 vCPUs (AMD EPYC).", "r²SCAN relaxation of the glass in our DFT code, 6 runs (116 atoms): 190 to 754 s each on 16 vCPUs (AMD EPYC, Intel Xeon).", "levels of the glass in our DFT code, once with HSE06 and twice with dielectric-dependent PBE0, 6 runs (116 atoms): 586 to 992 s each on 16 vCPUs (AMD EPYC, Intel Xeon).", "melt and quench of the insulator on the channel with PET-MAD, 10 runs (216 atoms): 429 to 3,243 s each on 16 vCPUs (AMD EPYC, Intel Xeon).", "r²SCAN relaxation of the stack in our DFT code, 10 runs (216 atoms): 249 to 667 s each on 16 vCPUs (AMD EPYC, Intel Xeon)."]}